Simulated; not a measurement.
{"formula": "ZnInGaO4", "space_group": "R3m", "property": "a dopant's or impurity's charge states, levels and formation energy", "of": {"defect": "Fe on Zn's site"}, "series": ["Guests on Zn's site in ZnInGaO4 (R3m)", "Fe on Zn's site in different crystals"], "results": {"r²SCAN": {"method": {"name": "r²SCAN supercell at one k-point, searched from several starting structures in PBEsol, corrected for its size, and set against HSE06's band edges", "program": "VASP 6.6.1 for the supercells and the alignment of the band edges, and our DFT code for the host's permittivities, gap in HSE06 and competing phases, with our own scripts for the search, the relaxations and the size correction", "known_error": "As it's run here, against 45 measured levels of 3d metals on a site (19 in Si or Ge), this method was 0.21 eV off on average, or 17% of the gap (101% at worst), and mostly too high, where guessing mid-gap is 24% off. Any that it didn't find in the gap (8) count as at its edge. That missed our pass mark, since it often mistook the change from one guest to another. As it's run here, 30 levels of 3d metals were 0.19 eV from measured ones on average, or 22% of their mean depth, and mostly too high. Any that it didn't find in the gap (1) count as at its edge. The tests of the method as it's run here weren't blind: the calculation, and our rules for which values count, were refined after results on those cases had been seen, though nothing was fitted to them. With earlier builds and no larger supercell, a blind test passed our mark on 28 levels of Ti to Cu, nearly all in tetrahedral semiconductors, whose depths were 0.18 eV from measured ones on average (21% of the mean depth), though both in gaps of over 3.5 eV were 0.8 eV too high. Formation energies were checked only for 8 interstitial 3d metals in Si, and were 0.43 eV (16%) from measured ones on average, and mostly too low.", "formation_energies": "They are VASP's, and aren't shifted to our DFT code's, since no repeat in that code gave one. Only one of the host's elements is set by our DFT code's formation energy of the host. VASP's PAW files here are lighter, and on 247 binary compounds such files' formation energies differed from our DFT code's by 2% on average, but by up to 0.6 eV an ion in oxides."}, "values": {"stable_charges": null, "transition_levels": null, "formation_energy_with_fermi_level_at_valence_band_top_eV": null, "formation_energy_with_fermi_level_in_mid_gap_eV": null}}, "HSE06": {"method": {"name": "HSE06 supercell at one k-point, with the atoms relaxed from where r²SCAN left them after a search in PBEsol, and also from where the other hybrid did, and corrected for its size", "program": "Our DFT code, after the semilocal runs in VASP 6.6.1, with our own scripts for the search, the relaxations and the size correction", "known_error": "As it's run here, against 45 measured levels of 3d metals on a site (19 in Si or Ge), this method was 0.18 eV off on average, or 16% of the gap (101% at worst), where guessing mid-gap is 24% off. Any that it didn't find in the gap (7) count as at its edge. That missed our pass mark, since it often mistook the change from one guest to another. As it's run here, 30 levels of 3d metals were 0.18 eV from measured ones on average, or 21% of their mean depth. Any that it didn't find in the gap (5) count as at its edge. The tests of the method as it's run here weren't blind: the calculation, and our rules for which values count, were refined after results on those cases had been seen, though nothing was fitted to them."}, "values": {"stable_charges": null, "transition_levels": null}}, "DD-RSH-CAM": {"method": {"name": "DD-RSH-CAM supercell at one k-point, with the atoms relaxed from where r²SCAN left them after a search in PBEsol, and also from where the other hybrid did, and corrected for its size", "program": "Our DFT code, after the semilocal runs in VASP 6.6.1, with our own scripts for the search, the relaxations and the size correction", "known_error": "As it's run here, against 42 measured levels of 3d metals on a site (19 in Si or Ge), this method was 0.23 eV off on average, or 19% of the gap (89% at worst), where guessing mid-gap is 24% off. Any that it didn't find in the gap (7) count as at its edge. That missed our pass mark, since it often mistook the change from one guest to another. It gave no value for 3 more. As it's run here, 27 levels of 3d metals were 0.44 eV from measured ones on average, or 51% of their mean depth. We count that as a miss. Any that it didn't find in the gap (7) count as at its edge. It gave no value for 3 more, which may be the harder ones. The tests of the method as it's run here weren't blind: the calculation, and our rules for which values count, were refined after results on those cases had been seen, though nothing was fitted to them."}, "values": {"stable_charges": null, "transition_levels": null}}}, "agreement": "No functional gave this defect settled charges or levels, so there are none to compare. At a charge of +3 their spins differ, with a net moment of 3 μB in r²SCAN, 3 μB in HSE06 and 7 μB in DD-RSH-CAM.", "explaining_quantities": {"about": "These are for the first supercell, and the charges that came out stable, except those whose energy is only an estimate. Each functional relaxes from the last one's structure, and stops once it's predicted to gain under 8 meV more (16 in r²SCAN, after its first step), so distances may be a few hundredths of an Å off its own minimum, or still the last one's. One k-point can split bonds that should be equal, by as much as 6% for a soft centre in a narrow gap, and so a splitting of that size doesn't show a real distortion. A guest's move off its site may be false too. Orbitals are Kohn–Sham ones at the supercell's one k-point, which misses the band edges, and count from that functional's own valence-band top with no correction for the cell's charge, so they aren't transition levels. The nearest atoms needn't all be bonded.", "host_band_edges_on_r²SCAN's_structure_with_the_mean_potentials_aligned": {"r²SCAN": {"valence_band_top_eV": 0.0, "conduction_band_bottom_eV": 1.76}, "HSE06": {"valence_band_top_eV": -0.96, "conduction_band_bottom_eV": 2.07}}, "r²SCAN": {"moments_and_shares": "within VASP's atomic spheres", "nearest_atoms_of_the_replaced_atom_Å": {"O": [1.97, 1.99, 1.99, 1.99]}, "by_charge": {"+2": {"is_settled": false, "nearest_atoms_Å": {"O": [1.81, 1.88, 1.88, 1.89, 2.07]}, "guest_off_its_site_Å": 0.18, "largest_move_of_a_host_atom_Å": 0.33, "the_cell's_moment_μB": 4, "moment_on_the_guest_μB": 3.35, "highest_filled_orbital": {"eV": -0.21, "percent_on_the_guest": 8}, "lowest_empty_orbital": {"eV": 0.48, "percent_on_the_guest": 44}}, "+1": {"is_settled": false, "nearest_atoms_Å": {"O": [1.92, 1.92, 1.92, 1.92, 2.38]}, "guest_off_its_site_Å": 0.05, "largest_move_of_a_host_atom_Å": 0.1, "the_cell's_moment_μB": 5, "moment_on_the_guest_μB": 4.05, "highest_filled_orbital": {"eV": -0.17, "percent_on_the_guest": 10}, "lowest_empty_orbital": {"eV": 2.3, "percent_on_the_guest": 88}}}}, "HSE06": {"moments_and_shares": "Hirshfeld's and Voronoi's, in our DFT code", "nearest_atoms_of_the_replaced_atom_Å": {"O": [1.98, 2.0, 2.0, 2.0]}, "by_charge": {"+1": {"is_settled": false, "nearest_atoms_Å": {"O": [1.91, 1.91, 1.92, 1.92, 2.38]}, "guest_off_its_site_Å": 0.05, "largest_move_of_a_host_atom_Å": 0.11, "the_cell's_moment_μB": 5, "moment_on_the_guest_μB": 4.18, "highest_filled_orbital": {"eV": -0.21, "percent_on_the_guest": 2}, "lowest_empty_orbital": {"eV": 3.97, "percent_on_the_guest": 5}}, "0": {"is_settled": false, "nearest_atoms_Å": {"O": [2.0, 2.04, 2.04, 2.07, 2.33]}, "guest_off_its_site_Å": 0.11, "largest_move_of_a_host_atom_Å": 0.09, "the_cell's_moment_μB": 4, "moment_on_the_guest_μB": 3.64, "highest_filled_orbital": {"eV": 2.42, "percent_on_the_guest": 86}, "lowest_empty_orbital": {"eV": 4.05, "percent_on_the_guest": 1}}}}, "DD-RSH-CAM": {"moments_and_shares": "Hirshfeld's and Voronoi's, in our DFT code", "nearest_atoms_of_the_replaced_atom_Å": {"O": [1.99, 2.0, 2.0, 2.0]}, "by_charge": {"+3": {"is_settled": false, "nearest_atoms_Å": {"O": [1.85, 1.87, 1.97, 1.97, 2.26]}, "guest_off_its_site_Å": 0.15, "largest_move_of_a_host_atom_Å": 0.41, "the_cell's_moment_μB": 7, "moment_on_the_guest_μB": 4.4, "highest_filled_orbital": {"eV": -0.13, "percent_on_the_guest": 0}, "lowest_empty_orbital": {"eV": 3.41, "percent_on_the_guest": 4}}, "+1": {"is_settled": false, "nearest_atoms_Å": {"O": [1.91, 1.91, 1.91, 1.93, 2.37]}, "guest_off_its_site_Å": 0.05, "largest_move_of_a_host_atom_Å": 0.12, "the_cell's_moment_μB": 5, "moment_on_the_guest_μB": 4.39, "highest_filled_orbital": {"eV": -0.15, "percent_on_the_guest": 0}, "lowest_empty_orbital": {"eV": 5.45, "percent_on_the_guest": 1}}, "0": {"is_settled": false, "nearest_atoms_Å": {"O": [2.01, 2.04, 2.04, 2.09, 2.36]}, "guest_off_its_site_Å": 0.09, "largest_move_of_a_host_atom_Å": 0.07, "the_cell's_moment_μB": 4, "moment_on_the_guest_μB": 3.74, "highest_filled_orbital": {"eV": 2.15, "percent_on_the_guest": 85}, "lowest_empty_orbital": {"eV": 5.53, "percent_on_the_guest": 1}}}}}, "structure": {"host": {"relaxed_in": "r²SCAN", "relaxed_by": "our DFT code", "cell": {"a": 3.311, "c": 25.765}, "sites": [["Zn", "3a", 0, 0, 0], ["In", "3a", 0, 0, 0.2157], ["Ga", "3a", 0, 0, 0.4317], ["O", "3a", 0, 0, 0.0977], ["O", "3a", 0, 0, 0.3553], ["O", "3a", 0, 0, 0.5074], ["O", "3a", 0, 0, 0.9235]], "starting_structure": "a calculated one from the Materials Project"}, "defect_in_r²SCAN": {"supercell_vectors_Å": [[-4.966, -8.601, 0.0], [4.966, -8.601, 0.0], [-1.655, -4.779, 8.588]], "the_16_nearest_atoms_from_the_guest_by_charge_Å": {"+2, not settled": [["O", 0.0, 0.0, -1.81], ["O", -0.01, 1.85, 0.31], ["O", -1.61, -0.92, 0.31], ["O", 1.61, -0.93, 0.34], ["O", 0.0, 0.0, 2.07], ["Ga", 0.0, 1.94, 2.4], ["Ga", -1.68, -0.97, 2.4], ["Ga", 1.69, -0.97, 2.4], ["Zn", 1.65, -2.91, -0.19], ["Zn", 3.34, 0.03, -0.19], ["Zn", 1.7, 2.89, -0.15], ["Zn", -1.65, -2.92, -0.15], ["Zn", -1.7, 2.9, -0.19], ["Zn", -3.36, 0.02, -0.19], ["In", 0.0, 1.94, -3.17], ["In", -1.68, -0.98, -3.16]], "+1, not settled": [["O", -0.01, 1.86, 0.48], ["O", -1.62, -0.92, 0.48], ["O", 0.0, 0.0, -1.92], ["O", 1.61, -0.93, 0.48], ["O", 0.0, 0.0, 2.38], ["Ga", -1.66, -0.95, 2.52], ["Ga", 0.0, 1.92, 2.52], ["Ga", 1.66, -0.96, 2.52], ["Zn", 1.65, -2.89, -0.06], ["Zn", 3.33, 0.01, -0.06], ["Zn", -1.66, -2.89, -0.03], ["Zn", 1.67, 2.88, -0.03], ["Zn", -1.68, 2.89, -0.06], ["Zn", -3.34, 0.01, -0.06], ["In", 0.0, 1.92, -3.08], ["In", -1.67, -0.96, -3.08]]}}}, "notes": {"on all the methods": ["Charges from +4 to −2 were calculated, in a supercell of 63 atoms whose images lie 9.9 Å apart. There, at one mean-value k-point, away from Γ, VASP relaxed 40 defect structures with PBEsol, and then, with r²SCAN, the best at each charge that the defect held. A relaxation stops, often at its first step in the second functional, once it is predicted to gain under 4 meV more in the first or 8 meV in the second (16 after its first step), and that gain is counted. One that runs out of steps may have up to 50 meV left. The size correction (after Kumagai and Oba) uses a static permittivity of 9.4 to 13.0 by axis.", "An electron that might trap itself beside it wasn't sought.", "Only the nearest neighbours are listed, so longer bonds may be left out.", "Every value leaves out spin–orbit coupling, which in r²SCAN narrows the host's gap by 0.02 eV (1%).", "The host was relaxed with its symmetry kept. On a coarser k-mesh that both codes took, VASP's gap with the supercell's PAW files differs from our DFT code's in HSE06 by −0.051 eV (−1.7%), and in DD-RSH-CAM by −0.065 eV (−1.5%). The conduction-band bottom is set by our DFT code's gap, so depths below it from VASP's cells would change by as much against VASP's own.", "DD-RSH-CAM's share of exact exchange comes from the electronic permittivity in r²SCAN, and wasn't made self-consistent. Fitted to the screening in the random-phase approximation on r²SCAN's bands, its inverse range is 1.45 Å⁻¹.", "The search can miss a lower structure. In the quickest 59 settled defects of a random sample, twelve further random starting structures at each charge that they held lowered the least energy at some Fermi level by over 0.1 eV in 8, in r²SCAN's first supercell, and by up to 1.3 eV (26% of that gap). This record's search had no such random structures.", "To scale any error here, 0.1 eV is 3.3% of this crystal's gap in HSE06. The tests and other runs of ours that the methods' notes cite mostly used earlier builds of the programs."], "on r²SCAN": ["The band edges are HSE06's, by our DFT code, 3.0 eV apart, with the top placed by VASP. Aligned by the mean electrostatic potential, HSE06's valence-band top lies 0.96 eV below r²SCAN's, and its conduction-band bottom 0.32 eV above r²SCAN's, whose gap is 1.76 eV with the supercell's settings. Unless it is said below, a deep level stays put while those edges move, so its depth changes by that edge's shift.", "The defect's levels aren't settled, since at a charge of 0 a run didn't finish or didn't settle.", "The study goes on without counting those runs of the defect, so none of the numbers below is settled. As the Fermi level rises through the gap, the defect's charge goes from +2 to +1, then 0. (+2/+1) lies 0.55 eV above the valence-band top and 2.47 eV below the conduction-band bottom. (+1/0) isn't settled: at a charge of 0, a state that holds its electron may be missing. It isn't known whether the defect can turn negative.", "At a charge of +1, with five unpaired electrons and 84% of the atoms' spin on one Fe, it has 4 O at 1.92 Å, where Zn had 4 O at 1.99 Å. At a charge of +2, with four unpaired electrons and 83% of the atoms' spin on one Fe, it has 5 O at 1.81 to 2.07 Å, where Zn had 4 O at 1.99 Å.", "Formation energy, not settled: −1.20 eV with the Fermi level in mid-gap (−3.27 eV at the valence-band top and 0.28 eV or less at the conduction-band bottom), under the conditions of growth that favour the defect most, with chemical potentials, counted from the elements at 0 K, of 0.00 eV for Fe and −0.40 eV for Zn, in equilibrium with elemental Fe, solid ZnO from the Materials Project and solid Fe₃O₄ from the Materials Project. Where the energy is below zero, the defect would form until it had moved the Fermi level. These energies put the crystal 22 meV per atom above its competing phases of other formulas, which is within the functional's error, so it is taken as level with them, which narrows the chemical potentials' range or fixes them.", "At a charge of +2 the defect can capture an electron from the conduction-band bottom, which frees 2.47 eV. Its luminescence isn't settled, since its levels aren't, so these numbers are only for information. The atoms then move, by 1.9 amu^½ Å in mass-weighted distance, and give 0.99 eV to phonons, so the emission peaks at 1.48 eV. Of that relaxation, 0.29 eV is the correction for the cell's size, mostly for the ions' polarisation beyond it. The motion and its forces are only those within the cell. By the forces that set off that motion, the phonons' mean energy is 68 meV, and so the Huang–Rhys factor is 15. That makes the band 0.61 eV wide at half its height in the cold, and 0.66 eV at 300 K. The two states' parabolas cross 0.55 eV up, which is the classical barrier to capture without light. Any error in HSE06's gap passes into these energies.", "At a charge of 0 at least one starting structure didn't settle, or moved atoms too far out for this cell, and is left out. Where Fe has a partly filled d or f shell, its levels are less sure, since r²SCAN misplaces such a shell.", "These further numbers aren't settled. By r²SCAN's own states, at +4, +3, +2, +1, 0 and −2, (+1/0) lies 1.30 eV inside the conduction band.", "The chemical potentials rest on energies at 0 K in r²SCAN, by our DFT code, of the elements, the host and any competing phases, each relaxed within its symmetry and searched for lower magnetic states in small cells. Those phases were picked from lists of known and predicted crystals by earlier calculations and learned potentials' estimates, so one may have been missed. Unmeasured cells that seem to be only the host with a little of the guest weren't counted."], "on HSE06": ["The defect's levels aren't settled, since at a charge of 0 a run didn't finish or didn't settle. The study goes on without counting those runs of the defect, so none of the numbers below is settled.", "Our DFT code then relaxed the perfect cell and eight of the defect's structures in HSE06, on the same lattice. The perfect cell's atoms moved by up to 0.01 Å, which gained 0.02 eV, and the defect's structures were given the same moves beforehand. The valence-band top and the gap of 3.06 eV are HSE06's by our DFT code for the crystal's own cell, whose atoms were relaxed likewise, but on a k-mesh and with its symmetry kept. That widened the gap by 0.03 eV.", "At each structure's end our DFT code searched for a lower electronic state, with the net spin free. The atoms were held in that search, so it can miss a state that is lower only once they have moved. At a charge of 0 the state that counts is that search's, with four unpaired electrons, and lies 1.19 eV below the state with two unpaired electrons from which the search began, which is part of its gain on relaxing.", "At a charge of +4 the defect was also relaxed from the structure and spin that it has in DD-RSH-CAM, which gave no clearly lower state that it holds tightly. At a charge of +3 the defect was also relaxed from the structure and spin that it has in DD-RSH-CAM, which gave no clearly lower state that it holds tightly. At a charge of +2 the defect was also relaxed from the structure and spin that it has in DD-RSH-CAM, which gave no clearly lower state that it holds tightly.", "As the Fermi level rises through the gap, the defect's charge goes from +1 to 0. (+1/0) lies 3.02 eV above the valence-band top and 0.03 eV below the conduction-band bottom.", "Counting from the valence-band top, the study from r²SCAN's energies, in HSE06's gap of 3.03 eV on r²SCAN's structure, has (+2/+1) at 0.55 eV; (+1/0) not settled.", "At a charge of 0, with four unpaired electrons and 91% of the atoms' spin on one Fe, it has 5 O at 2.00 to 2.33 Å, where Zn had 5 O at 1.98 to 2.52 Å. At a charge of +1, with five unpaired electrons and 84% of the atoms' spin on one Fe, it has 4 O at 1.92 Å, where Zn had 4 O at 1.99 Å.", "The defect's own relaxation in HSE06 gained 0.32 eV at +4, 0.09 eV at +3, 0.04 eV at +2, 0.02 eV at +1 and 1.21 eV at 0.", "At a charge of 0 at least one starting structure didn't settle, or moved atoms too far out for this cell, and is left out. Where Fe has a partly filled d or f shell, its levels are less sure, since its starting structures and spins come from semilocal functionals, and a hybrid too can misplace such a shell."], "on DD-RSH-CAM": ["The defect's levels aren't settled, since at a charge of 0 a run didn't finish or didn't settle. The study goes on without counting those runs of the defect, so none of the numbers below is settled.", "Our DFT code then relaxed the perfect cell and six of the defect's structures in DD-RSH-CAM, on the same lattice. The perfect cell's atoms moved by up to 0.02 Å, which gained 0.06 eV, and the defect's structures were given the same moves beforehand. The valence-band top and the gap of 4.49 eV are DD-RSH-CAM's by our DFT code for the crystal's own cell, whose atoms were relaxed likewise, but on a k-mesh and with its symmetry kept. That widened the gap by 0.06 eV. DD-RSH-CAM's share of exact exchange falls from 100% at short range to 24% at long range, which is the inverse of the crystal's electronic permittivity, and is half way between at 0.3 Å.", "At each structure's end our DFT code searched for a lower electronic state, with the net spin free. The atoms were held in that search, so it can miss a state that is lower only once they have moved. At a charge of +4 the state that counts is that search's, with eight unpaired electrons, and lies 0.05 eV below the state with two unpaired electrons from which the search began, which is part of its gain on relaxing. At a charge of +3 the state that counts is that search's, with seven unpaired electrons, and lies 0.08 eV below the state with three unpaired electrons from which the search began, which is part of its gain on relaxing. At a charge of 0 the state that counts is that search's, with four unpaired electrons, and lies 1.70 eV below the state with two unpaired electrons from which the search began, which is part of its gain on relaxing.", "At a charge of +2 the defect was also relaxed from the structure and spin that it has in HSE06, which gave no clearly lower state that it holds tightly.", "As the Fermi level rises through the gap, the defect's charge goes from +3 to +1, then 0. (+3/+1) lies 0.60 eV above the valence-band top and 3.88 eV below the conduction-band bottom. It takes more than one electron at once (negative U), and there the charge +2 lies 0.14 eV higher. (+1/0) lies 4.44 eV above the valence-band top and 0.05 eV below the conduction-band bottom.", "Counting from the valence-band top, the study from r²SCAN's energies, in HSE06's gap of 3.0 eV, has (+2/+1) at 0.55 eV; (+1/0) not settled. That puts (+2/+1) 2.47 eV below HSE06's conduction-band bottom.", "At a charge of 0, with four unpaired electrons and 93% of the atoms' spin on one Fe, it has 5 O at 2.01 to 2.36 Å, where Zn had 5 O at 1.99 to 2.52 Å. At a charge of +1, with five unpaired electrons and 88% of the atoms' spin on one Fe, it has 4 O at 1.91 Å, where Zn had 4 O at 2.00 Å. At a charge of +3, with seven unpaired electrons and 63% of the atoms' spin on one Fe, it has 4 O at 1.85 to 1.97 Å, where Zn had 4 O at 2.00 Å.", "The defect's own relaxation in DD-RSH-CAM gained 1.93 eV at +4, 1.48 eV at +3, 0.41 eV at +2, 0.02 eV at +1 and 1.75 eV at 0.", "At a charge of +2 the defect can capture an electron from the conduction-band bottom, which frees 4.02 eV. Its luminescence isn't settled, since its levels aren't, so these numbers are only for information. The atoms then move, by 3.7 amu^½ Å in mass-weighted distance, and give 1.39 eV to phonons, so the emission peaks at 2.63 eV. Of that relaxation, 0.32 eV is the correction for the cell's size, mostly for the ions' polarisation beyond it. The motion and its forces are only those within the cell. By the forces that set off that motion, the phonons' mean energy is 41 meV, and so the Huang–Rhys factor is 34. That makes the band 0.56 eV wide at half its height in the cold, and 0.69 eV at 300 K. The two states' parabolas cross 1.2 eV up, which is the classical barrier to capture without light. Any error in DD-RSH-CAM's gap passes into these energies. This capture is at the level (+2/+1), 0.46 eV above the valence-band top and 4.02 eV below the conduction-band bottom. That isn't among the levels above, since the state at a charge of +2 misses being stable by 0.14 eV where it comes nearest. In that state, with four unpaired electrons and 75% of the atoms' spin on one Fe, it has 5 O at 1.89 to 2.11 Å, where Zn had 4 O at 2.00 Å, and lies 0.3 Å off the site.", "At a charge of 0 at least one starting structure didn't settle, or moved atoms too far out for this cell, and is left out. Where Fe has a partly filled d or f shell, its levels are less sure, since its starting structures and spins come from semilocal functionals, and a hybrid too can misplace such a shell."]}, "run_times": ["HSE06 single point, with a search for lower states, in our DFT code (63 atoms): 171 s on 8 vCPUs (AMD EPYC).", "HSE06 relaxation, with a search for lower states, in our DFT code, 5 runs (63 atoms): 124 to 1,195 s each on 8 vCPUs (AMD EPYC).", "HSE06 band edges of the host in our DFT code (7 atoms): 11 s on 16 vCPUs (AMD EPYC).", "HSE06 relaxation of the host's own cell in our DFT code (7 atoms): 36 s on 8 vCPUs (AMD EPYC).", "HSE06 band edges of the host in our DFT code (7 atoms): 19 s on 8 vCPUs (AMD EPYC).", "HSE06 relaxation, with a search for lower states, in our DFT code, 2 runs (63 atoms): 35 to 43 s each on one H100.", "DD-RSH-CAM single point, with a search for lower states, in our DFT code (63 atoms): 296 s on 8 vCPUs (AMD EPYC).", "DD-RSH-CAM relaxation, with a search for lower states, in our DFT code, 5 runs (63 atoms): 214 to 2,684 s each on 8 vCPUs (AMD EPYC).", "DD-RSH-CAM band edges of the host in our DFT code (7 atoms): 19 s on 16 vCPUs (AMD EPYC).", "DD-RSH-CAM relaxation of the host's own cell in our DFT code (7 atoms): 60 s on 8 vCPUs (AMD EPYC).", "DD-RSH-CAM band edges of the host in our DFT code (7 atoms): 63 s on 8 vCPUs (Intel Xeon).", "DD-RSH-CAM relaxation, with a search for lower states, in our DFT code (63 atoms): 84 s on one H200.", "DD-RSH-CAM relaxation, with a search for lower states, in our DFT code, 2 runs (63 atoms): 17 to 77 s each on one H100.", "HSE06 relaxation, with a search for lower states, in our DFT code, 2 runs (63 atoms): 28 to 61 s each on one H200.", "DD-RSH-CAM single point, with a search for lower states, in our DFT code (63 atoms): 27 s on one H100."]}